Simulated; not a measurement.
{"formula": "VNiP2", "space_group": "Pnma", "property": "electric field gradients and quadrupole couplings", "method": {"name": "r²SCAN", "program": "our DFT code", "known_error": "In our tests on 74 crystals, 83 quadrupole couplings of various elements lay typically 10% from the measured ones, and within 25% four times in five, though small ones can be far off."}, "notes": ["The gradients are for atoms at rest. Vzz is the tensor's principal value of largest size. A coupling is the size of eQVzz/h, for the isotope's tabulated quadrupole moment Q (Stone, IAEA, INDC(NDS)-0833, 2021). A site's number counts its element's sites in the structure's order.", "The gradient at Ni is less sure than the known error says. In our repeats of gradients over 0.3 × 10²¹ V/m² that passed our other checks, our DFT code's and VASP's sizes differed by over a quarter at 17 of 48 sites of Ni and 12 of 44 of Ir, against 4% of all others."], "caution": "Some of these results are doubtful; see the notes after them.", "structure": {"cell": {"a": 5.202, "b": 3.204, "c": 11.737}, "sites": [["V", "4c", 0.0117, 0.25, 0.1693], ["Ni", "4c", 0.0104, 0.25, 0.4126], ["P", "4c", 0.1524, 0.25, 0.6983], ["P", "4c", 0.1799, 0.25, 0.9634]], "relaxed_in": "r²SCAN", "starting_structure": "a calculated one from the Alexandria database"}, "values": {"sites": {"V": {"Vzz_1e21_V_per_m2": -0.87, "asymmetry": 0.22, "Vzz_axis": "at 70° to its shortest bond (to P)", "isotope": "51V", "quadrupole_coupling_size_MHz": 1.09, "highest_NQR_line_MHz": 0.232}, "Ni": {"Vzz_1e21_V_per_m2": -2.46, "asymmetry": 0.61, "isotope": "61Ni", "quadrupole_coupling_size_MHz": 9.63, "highest_NQR_line_MHz": 5.11}, "P1": {"Vzz_1e21_V_per_m2": 4.13, "asymmetry": 0.46}, "P2": {"Vzz_1e21_V_per_m2": 4.88, "asymmetry": 0.94}}}, "ground_state": {"method": "r²SCAN", "program": "our DFT code", "energy_above_hull_meV_per_atom": 5, "magnetic_order": "none"}, "notes_on_the_results": {"notes": ["By Löwdin's projections, V's d orbitals hold 4.16 electrons, and dxy + dx²−y² − (dxz + dyz)/2 − dz² is −0.05, with z along the axis of Vzz. These counts move charge from anions to cations, so they compare only between sites with like neighbours, and to about 0.03 electron. A positive imbalance makes Vzz more positive, but uneven p orbitals, which aren't counted, often outweigh it.", "At Ni, P1 and P2, a coarser mesh of k-points may change the gradient by up to a quarter, or by 0.04 × 10²¹ V/m² where it is small.", "Where the asymmetry is near 1, Vzz's sign and axis say little."]}, "run_times": {"this_property": ["Our DFT code, r²SCAN single point with electric field gradients, 2 runs (16 atoms): 10 s (462 k-points) and 15 s (936 k-points) on 16 vCPUs (AMD EPYC).", "Our DFT code, r²SCAN single point (16 atoms, 462 k-points): 16 s on 16 vCPUs (AMD EPYC).", "Together these used 11 vCPU-minutes."]}}